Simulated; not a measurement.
{"formula": "Mg14ZnBi", "space_group": "P-6m2", "property": "electric field gradients and quadrupole couplings", "method": {"name": "r²SCAN", "program": "dft", "known_error": "In our tests on 74 crystals, 83 quadrupole couplings of various elements lay typically 10% from the measured ones, and within 25% four times in five, though small ones can be far off."}, "notes": ["The gradients are for atoms at rest. Vzz is the tensor's principal value of largest size. A coupling is the size of eQVzz/h, for the isotope's tabulated quadrupole moment Q (Stone, IAEA, INDC(NDS)-0833, 2021, and for Bi arXiv:2503.19488). A site's number counts its element's sites in the structure's order. The gradients are calculated with harder PAW data than usual, which can change the gradients at elements other than Bi by about a tenth.", "Spin–orbit coupling is left out, which can move the gradients at and beside Bi. In our tests it moved some heavy elements' by next to nothing, and Bi's in Bi₂Se₃ by over half."], "caution": "Some of these results are doubtful; see the notes after them.", "values": {"sites": {"Mg1": {"Vzz_1e21_V_per_m2": 0.05, "asymmetry": 0.0, "isotope": "25Mg", "quadrupole_coupling_size_MHz": 0.221, "highest_NQR_line_MHz": 0.066}, "Mg2": {"Vzz_1e21_V_per_m2": 0.4, "asymmetry": 0.21, "isotope": "25Mg", "quadrupole_coupling_size_MHz": 1.9, "highest_NQR_line_MHz": 0.565}, "Mg3": {"Vzz_1e21_V_per_m2": 0.83, "asymmetry": 0.42, "isotope": "25Mg", "quadrupole_coupling_size_MHz": 3.97, "highest_NQR_line_MHz": 1.15}, "Mg4": {"Vzz_1e21_V_per_m2": 0.46, "asymmetry": 0.81, "isotope": "25Mg", "quadrupole_coupling_size_MHz": 2.19, "highest_NQR_line_MHz": 0.599}, "Zn": {"Vzz_1e21_V_per_m2": -0.4, "asymmetry": 0.0, "isotope": "67Zn", "quadrupole_coupling_size_MHz": 1.18, "highest_NQR_line_MHz": 0.354}, "Bi": {"Vzz_1e21_V_per_m2": 18.7, "asymmetry": 0.0, "Vzz_axis": "along c", "isotope": "209Bi", "quadrupole_coupling_size_MHz": 191, "highest_NQR_line_MHz": 31.8}}}, "structure": {"cell": {"a": 6.334, "c": 10.284}, "sites": [["Mg", "2g", 0, 0, 0.2494], ["Mg", "3j", 0.835, 0.165, 0], ["Mg", "3k", 0.8332, 0.1668, 0.5], ["Mg", "6n", 0.5001, 0.4999, 0.2392], ["Zn", "1c", "1/3", "2/3", 0], ["Bi", "1d", "1/3", "2/3", 0.5]], "relaxed_in": "r²SCAN", "starting_structure": "a calculated one from the Materials Project"}, "ground_state": {"method": "r²SCAN", "program": "dft", "energy_above_hull_meV_per_atom": 56, "magnetic_order": "none"}, "notes_on_the_results": {"notes": ["At Bi, a coarser mesh of k-points changes the gradient by 19%.", "By Löwdin's projections, Bi's p orbital along the axis of Vzz holds 1.52 electrons, and the two across it 1.57 each on average. These counts move charge from anions to cations, so they compare only between sites with like neighbours, and to about 0.03 electron. In our tests an imbalance of under 0.2 electron followed the gradient poorly.", "At Mg1, Mg2, Mg3, Mg4 and Zn, a coarser mesh of k-points may change the gradient by up to a quarter, or by 0.04 × 10²¹ V/m² where it is small.", "Where the asymmetry is near 1, Vzz's sign and axis say little.", "The remaining notes are on the crystal's structure and ground state.", "Learned potentials relaxed some other structures of this formula and put them higher, and DFT didn't calculate them, so one may still be lower."]}, "run_times": {"this_property": ["r²SCAN single point with electric field gradients (16 atoms, 700 k-points, 800 eV cutoff): 26 s on 16 vCPUs (AMD EPYC).", "r²SCAN single point with electric field gradients (16 atoms, 320 k-points, 800 eV cutoff): 1.9 min on 4 vCPUs (Intel Xeon).", "r²SCAN single point (16 atoms, 847 k-points): 17 s on 16 vCPUs (AMD EPYC).", "Together these used 19 vCPU-minutes."]}}